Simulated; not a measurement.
{"formula": "RaCaMgAs2", "space_group": "Cmc2_1", "property": "relaxed structure and formation energy", "method": {"name": "r²SCAN+rVV10", "program": "dft", "known_error": "On compounds with a large volume per atom in our tests, it missed measured formation enthalpies by 0.06 eV per atom and volumes by 1.7% on average."}, "notes": ["A learned potential took the relaxation's first steps, and DFT finished it. No distortion of lower symmetry was looked for, except any that an order of spins or orbitals brings, so the crystal may be unstable against one.", "The values with spin–orbit coupling rest on a further run, with no atom moved. All the others leave it out.", "The hull is built from a list of measured and predicted phases of these elements, in the same method. Most of those were relaxed by a learned potential and then loosely by DFT, which in a few left the potential's cell as it was.", "A label such as As1 counts that element's sites, in the structure's order.", "The formation energy is relative to bcc Ra, fcc Ca, hcp Mg and grey As.", "Our list of phases has no other structure of this formula, so none was compared.", "Nearly all the compounds of Ra from which the hull is built are copies of like elements' compounds, so a missing competing phase is likelier than usual.", "Radium has no stable isotope, so this crystal is radioactive."], "caution": "Some of these results are doubtful; see the notes after them.", "structure": {"cell": {"a": 4.485, "b": 18.11, "c": 7.128}, "sites": [["Ra", "4a", 0, 0.1978, 0], ["Ca", "4a", 0, 0.0241, 0.2863], ["Mg", "4a", 0, 0.4091, 0.1179], ["As", "4a", 0, 0.1591, 0.5236], ["As", "4a", 0, 0.4474, 0.4951]], "relaxed_in": "r²SCAN+rVV10", "before_relaxation": {"source": "a guess, made by putting other elements into another crystal's structure, with its cell estimated from like compounds, by learned potentials and a fit to DFT's volumes", "space_group": "Cmc2_1", "cell": {"a": 4.556, "b": 18.352, "c": 7.149}, "sites": [["Ra", "4a", 0, 0.196, 0], ["Ca", "4a", 0, 0.0213, 0.2667], ["Mg", "4a", 0, 0.4098, 0.0962], ["As", "4a", 0, 0.1548, 0.5101], ["As", "4a", 0, 0.4475, 0.476]]}}, "values": {"formation_energy_eV_per_atom": -1.26, "energy_above_hull_meV_per_atom": 0, "cohesive_energy_eV_per_atom": 3.63, "band_gap_eV": 1.0, "gap_is_direct": false, "least_direct_gap_eV": 1.14, "density_g_per_cm3": 5.05, "volume_Å3_per_atom": 28.95, "magnetic_order": "none", "formation_energy_with_spin_orbit_eV_per_atom": -1.262, "band_gap_with_spin_orbit_eV": 0.98, "least_direct_gap_with_spin_orbit_eV": 1.14, "dimensions_of_bonding": 3, "is_polar": true, "nearest_neighbours_Å": {"Mg–As": 2.65, "Ca–As": 2.97, "Ra–As": 3.43}, "neighbours": {"Ra": "6 As at 3.43 to 3.80 Å and 1 Ca at 3.75 Å [RaAs₆ octahedron, uneven bonds, angles 81 to 102°]", "Ca": "5 As (1 at 2.97, 2 at 3.03 and 2 at 3.10 Å) [CaAs₅ square pyramid; 1 more As at 3.81 Å]", "Mg": "4 As (2 at 2.65, 1 at 2.74 and 1 at 2.78 Å) [MgAs₄ tetrahedron, angles 94 to 116°]", "As1": "2 Mg at 2.65 Å (116° apart), 1 Ca at 2.97 Å and 4 Ra (2 at 3.43, 1 at 3.47 and 1 at 3.80 Å)", "As2": "2 Mg at 2.74 and 2.78 Å, 4 Ca (2 at 3.03 and 2 at 3.10 Å) and 2 Ra at 3.46 Å"}, "shortest_distances_of_other_pairs_Å": {"Ca–Mg": 3.29, "Ca–Ca": 3.67, "Ra–Mg": 3.92}, "lowest_mixture_of_other_formulas": [{"formula": "RaCa2As2", "space_group": "P-3m1", "share_of_atoms": 0.5, "formation_energy_eV_per_atom": -1.361, "structure_is_by_analogy": true}, {"formula": "RaMg2As2", "space_group": "P-3m1", "share_of_atoms": 0.5, "formation_energy_eV_per_atom": -1.082, "structure_is_by_analogy": true}], "energy_above_that_mixture_meV_per_atom": -39}, "notes_on_the_results": {"notes": ["Through its 6 As, Ra shares a face with 1 Ca, edges with 6 Ra, 1 Ca and 3 Mg, and corners with 2 Ra (Ra–As–Ra 158°), 7 Ca and 6 Mg. Through its 5 As, Ca shares a face with 1 Ra, edges with 1 Ra, 4 Ca and 4 Mg, and corners with 7 Ra, 4 Ca (Ca–As–Ca 142°) and 2 Mg. Through its 4 As, Mg shares edges with 3 Ra and 4 Ca, and corners with 6 Ra, 2 Ca and 4 Mg (Mg–As–Mg 116 to 123°).", "The relaxed crystal is itself among the listed phases, one built by analogy with a form of BaCaMgAs₂.", "No moments survive from a start with parallel spins.", "The band gap is indirect, from Γ to the zone-boundary point k = (0, 1, 0). The least direct gap lies at the zone-boundary point k = (0, 1, 0). Here k is in the reciprocal axes of the conventional cell.", "At its size, the gap in r²SCAN+rVV10 is typically 20 to 40% too narrow, by our tests, and can be under half the real one."]}, "run_times": {"relaxation_and_ground_state": ["The learned potential PET-MAD, first guess at the structure, which DFT may not use (10 atoms): 11 s on 4 vCPUs (AMD EPYC).", "r²SCAN+rVV10 single point, 3 runs (10 atoms): from 40 s (24 k-points) to 1.9 min (36 k-points, spin-polarised) on 4 vCPUs (Intel Xeon), summing to 4.1 min.", "r²SCAN+rVV10 relaxation (10 atoms, 60 k-points, 7 steps): 1.8 min on 16 vCPUs (Intel Xeon).", "r²SCAN+rVV10 single point with band energies (10 atoms, 36 k-points, bands at 62 k-points): 23 s on 16 vCPUs (Intel Xeon).", "r²SCAN+rVV10 single point with band energies (10 atoms, 36 k-points, bands at 17 k-points): 62 s on 4 vCPUs (Intel Xeon).", "r²SCAN+rVV10+SOC single point with band energies (10 atoms, 24 k-points, bands at 12 k-points): 83 s on 16 vCPUs (Intel Xeon).", "Together these used 79 vCPU-minutes."]}}